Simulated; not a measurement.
{"formula": "SrZn2As2", "space_group": "P-3m1", "property": "orbital make-up of the electronic states", "method": {"name": "r²SCAN, with Löwdin's projections of the states", "program": "our DFT code", "known_error": "In our tests on 61 crystals, our DFT code and VASP agreed within 0.05 eV on a centre and 1 point on a share nine times in ten, but another choice of orbitals often changes a share by 10 to 60% of itself, and typically moves a centre by 0.1 eV, or by 0.3 for an early metal's d and 0.7 for a metal's p."}, "notes": ["Our DFT code projects the states on free atoms' orbitals, made orthogonal by Löwdin's method, and our own script averages over energy, so counts and shares are approximate.", "A shell's centre is the mean energy of the middle 80% of its filled states, over all its element's atoms, and its marks are the means around their 10% and 90% points. Its count includes its share of the bonds, so a formally empty shell has one too.", "In our tests against measurement (in arXiv:1505.05245 and arXiv:2007.11150), r²SCAN put the d states of Zn and Cd 1.6 to 3.2 eV too high.", "Energies are from the valence-band top, and states are counted down to −17 eV. A shell may have gaps between its marks, so its centre is a mean and needn't be a level. Weight in a distant band can pull a mark far out, and the centre too.", "The shares of the highest filled and the lowest empty state are means over any states that are degenerate with them. Those within 0.3 eV can differ, since a flatter band nearby can outweigh that state.", "The empty d shell of Sr is projected on for the shares, and not for the counts.", "The d shell of Sr is wide enough to take in part of the neighbours' states, so its weight in the filled states can be too high."], "caution": "Some of these results are doubtful; see the notes after them.", "values": {"filled_shells": {"Zn 3d": {"electrons_per_atom": 10.0, "centre_eV": -7.35, "lower_mark_eV": -7.5, "upper_mark_eV": -7.1}, "As 4s": {"electrons_per_atom": 1.8, "centre_eV": -10.94, "lower_mark_eV": -11.7, "upper_mark_eV": -6.8}, "As 4p": {"electrons_per_atom": 4.8, "centre_eV": -2.66, "lower_mark_eV": -5.4, "upper_mark_eV": -1.1}}, "shares_within_0.3_eV_of_the_valence_band_top_percent": {"As 4p": 89, "Zn 3d": 4, "Sr 4d": 4, "the rest": 3}, "shares_within_0.3_eV_of_the_conduction_band_bottom_percent": {"As 4s": 13, "Sr 4d": 7, "As 4p": 6, "the rest": 73}, "shares_of_the_highest_filled_state_percent": {"As 4p": 93, "Zn 3d": 4, "the rest": 2}, "shares_of_the_lowest_empty_state_percent": {"As 4s": 14, "Sr 4d": 1, "the rest": 84}}, "structure": {"cell": {"a": 4.214, "c": 7.271}, "sites": [["Sr", "1a", 0, 0, 0], ["Zn", "2d", "1/3", "2/3", 0.3714], ["As", "2d", "1/3", "2/3", 0.7278]], "relaxed_in": "r²SCAN", "starting_structure": "a calculated one from the Materials Project"}, "ground_state": {"method": "r²SCAN", "program": "our DFT code", "energy_above_hull_meV_per_atom": 0, "magnetic_order": "none"}, "notes_on_the_results": {"notes": ["The rest of the states lies in shells that aren't named, such as most elements' outer s, or in no orbital, as between the atoms. At the conduction-band bottom it is so large that the named shells are a poor description. Most metals' empty p shells aren't projected on, so their neighbours' counts and shares take in part of that weight.", "The remaining notes are on the crystal's structure and ground state.", "Learned potentials relaxed some other structures of this formula and put them higher, and DFT didn't calculate them, so one may still be lower.", "At its size, the gap in r²SCAN is typically 20 to 40% too narrow, by our tests, and can be under half the real one."]}, "run_times": {"this_property": ["Our DFT code, r²SCAN single point with density of states, 2 runs (5 atoms, 256 k-points, 1,800-point k-mesh for the density of states): 15 to 19 s each on 4 vCPUs.", "Of these, the runs added for the analysis of the shells used 60 vCPU-seconds.", "Of these, the runs added for the analysis of the band edges used 76 vCPU-seconds."]}}